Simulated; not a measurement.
{"material": "amorphous SiO₂/largely crystalline HfO₂ with an oxide layer of 75% Nb and 25% Y", "family": "dipole layers between amorphous silica and largely crystalline hafnia", "design": {"dopant": "Y", "codopant": "Nb", "share": 75}, "added_cations_1e14_per_cm2": {"Nb": 5.44, "Y": 1.81}, "method": "Learned potentials made this structure. NEP89 quenched the two films, and PET-MAD relaxed them, and then, with every mass set to 25 u, melted the middle of the stack at 5000 K, held it at 3200 K for 4.5 ps, cooled it to 1400 K in 9 ps and then to 100 K, and relaxed it. r²SCAN at 500 eV (PAW, Γ point, dipole correction) then relaxed it for up to 12 steps, towards 0.12 eV/Å. Atoms tagged 0 stayed where the potentials put them, and those tagged 2 moved as one body. The undoped stacks' and crystalline oxides' values were calculated beforehand in the DFT code, with the same PAW files. A threshold shift is the vacuum step of a blank, which is the same stack with a layer of HfO₂, less this stack's.", "check_against_measurements": "This method missed its check: for six elements, differences between mean shifts were 0.32 V off, where 0.25 was allowed and predicting no change gives 0.44. That supports a large change's direction, and not its size. The other quantities are unchecked. No measured shift was compared for Nb. Measured with Y alone, in other stacks: −0.14 V for 0.1 nm of its oxide, and −0.22 V for 0.7 nm (Zheng et al., IEEE Transactions on Electron Devices, 2022).", "limits": "There is no silicon channel, gate metal or fixed charge, and the layer was put at the interface by hand. The potentials have no explicit long-range electrostatics. PET-MAD's energies favour large dipoles more than r²SCAN's do, so it probably exaggerates differences between layers. The slab's free faces can set its gap. The melt's height is fixed by an assumed volume for each oxide, which the added thickness mostly repeats.", "note": "This is one small glass. Its step scatters from glass to glass by 0.6 to 1.2 V, depending on the layer, so only the mean of many is a prediction. A state's shares are as the DFT code divides it among the atoms, and another division would give other shares.", "zero_of_the_shifts": "The blank only adds HfO₂ to HfO₂, which should shift nothing, yet its vacuum step lies 0.26 ± 0.05 V from that of the stack with no layer, for an unknown cause. So the zero of these shifts is unsure by about that much, and those from the blank were mostly more negative than the measured ones. This layer's mean shift is negative from the blank and positive from the stack with no layer, so the calculation doesn't show which way it moves a threshold.", "threshold_shift_of_all_cells_V": {"mean": -0.268, "standard_error": 0.062, "cells": 126, "mean_from_the_stack_with_no_layer": 0.007}, "r2SCAN": {"vacuum_step_hafnia_less_silica_eV": -1.201, "slab_gap_eV": 3.075, "highest_filled_state_shares": {"O": 0.95, "Si": 0.0, "Hf": 0.04, "Nb": 0.0, "Y": 0.0}, "lowest_empty_state_shares": {"O": 0.33, "Si": 0.0, "Hf": 0.05, "Nb": 0.6, "Y": 0.01}, "threshold_shift_V": -0.261, "largest_force_left_eV_per_angstrom": 0.099, "dopants": {"Nb": {"effective_coordination_number": 4.81, "oxygen_bond_angstrom": 1.92, "share_of_its_oxygens_on_Si": 0.24, "share_of_its_oxygens_on_Hf": 0.52}, "Y": {"effective_coordination_number": 5.16, "oxygen_bond_angstrom": 2.217, "share_of_its_oxygens_on_Si": 0.09, "share_of_its_oxygens_on_Hf": 0.55}}, "Si_O_Si_bridges": 44, "oxygens_on_one_Si": 8, "O_O_bonds": 0}, "structure_from_the_learned_potentials": {"cell_angstrom": [10.5, 10.5, 30.0], "elements": "O Si O O O O O O O O O O O Si Si Si O O Si Si O O O O Si Si O Si Si O Si O Si O O O O Si O Si Si O O O Si O O O O O Si O O O O O O O Si O Si O Si O O Si Si Si Si O O O Hf O O Hf Hf O O O O O O O O O O O O Hf O O O Hf O Hf O O O O O O Hf O Hf O O Hf Hf Hf O O Hf O O O Hf Hf O O O O Hf O Hf Hf O Hf O Hf O Hf O O Hf Hf O O O Hf O O O Hf O O O O O Nb Nb O Nb O O O Y Y O Nb Nb Nb O O O O O O O O", "tags": "01100111000100001100110111110001100100111000001010010110000111100011001111121122222111212221111211212221112211212222112211212122112221122211121211111111111111111111111111", "positions_angstrom": [[9.02, 7.674, 6.278], [8.731, 7.26, 12.337], [3.799, 7.882, 10.377], [6.569, 7.898, 8.888], [5.704, 0.952, 7.93], [4.823, 1.294, 14.796], [9.217, 5.741, 12.174], [2.854, 1.465, 10.153], [7.184, 9.766, 6.341], [5.627, 4.313, 5.712], [6.888, 3.154, 7.597], [1.922, 0.18, 15.889], [9.786, 10.264, 6.238], [10.114, 6.482, 6.616], [3.222, 9.884, 6.559], [6.782, 3.162, 5.969], [4.066, 9.686, 16.902], [3.504, 2.145, 17.088], [4.653, 4.762, 6.978], [9.652, 3.538, 6.253], [5.685, 6.12, 10.627], [1.383, 7.15, 11.112], [3.261, 10.345, 8.111], [5.363, 2.516, 9.997], [10.084, 4.47, 11.753], [2.242, 7.922, 9.944], [1.759, 9.474, 9.941], [0.168, 7.228, 14.611], [9.175, 4.836, 8.875], [6.327, 1.685, 5.478], [5.993, 0.391, 6.406], [7.254, 10.061, 10.384], [6.525, 0.101, 11.717], [0.166, 2.249, 6.112], [3.303, 5.57, 6.554], [1.474, 6.655, 13.785], [5.41, 5.811, 7.944], [2.508, 6.942, 6.971], [6.707, 9.68, 13.024], [4.284, 1.7, 10.935], [7.81, 8.753, 9.627], [2.224, 7.022, 8.563], [3.272, 8.268, 6.478], [9.987, 6.098, 8.208], [8.67, 9.215, 6.769], [1.891, 0.118, 5.937], [8.582, 7.924, 10.834], [4.352, 3.371, 7.815], [4.96, 0.284, 11.326], [10.084, 5.055, 5.806], [0.534, 0.724, 6.641], [1.138, 4.687, 12.077], [1.067, 7.062, 6.259], [6.385, 2.599, 16.864], [9.845, 4.228, 10.192], [8.748, 9.251, 8.39], [8.274, 3.358, 5.397], [9.363, 3.619, 7.836], [5.638, 2.512, 8.403], [4.092, 2.476, 12.336], [6.208, 8.219, 13.573], [4.92, 7.827, 12.679], [1.864, 6.114, 12.293], [4.597, 10.316, 5.838], [0.81, 0.624, 8.27], [6.348, 6.304, 9.144], [3.957, 2.45, 13.942], [4.512, 6.899, 11.441], [2.168, 0.381, 9.16], [7.698, 5.417, 9.139], [7.323, 7.152, 13.086], [3.441, 5.846, 12.066], [0.143, 7.634, 19.349], [8.99, 9.024, 19.073], [7.375, 6.184, 20.834], [1.948, 0.765, 24.17], [2.004, 10.251, 20.514], [3.006, 7.355, 16.554], [3.697, 7.164, 24.602], [3.697, 9.971, 24.543], [7.196, 9.973, 24.55], [7.199, 1.914, 24.601], [3.698, 4.722, 24.548], [7.032, 0.903, 20.554], [7.181, 8.911, 21.004], [3.74, 6.176, 20.587], [8.938, 4.768, 22.594], [3.619, 8.972, 20.871], [8.946, 7.49, 22.787], [8.947, 0.768, 24.173], [5.446, 10.016, 22.589], [3.75, 0.915, 20.669], [7.109, 5.472, 16.244], [5.35, 10.085, 20.382], [2.532, 4.1, 18.765], [1.948, 6.016, 24.175], [1.875, 1.465, 19.154], [4.512, 5.209, 16.788], [8.936, 10.017, 22.588], [10.314, 4.045, 18.415], [7.195, 4.724, 24.556], [5.446, 4.768, 22.593], [5.449, 0.767, 24.174], [7.941, 4.156, 18.618], [5.49, 5.271, 20.46], [0.674, 8.372, 15.69], [3.697, 1.912, 24.6], [0.198, 3.353, 23.075], [9.031, 4.917, 16.918], [2.088, 5.177, 20.484], [1.945, 4.764, 22.592], [9.588, 3.188, 12.6], [3.699, 8.602, 23.072], [1.948, 2.237, 22.783], [5.448, 7.489, 22.789], [1.945, 10.013, 22.587], [2.55, 5.382, 17.182], [8.964, 4.922, 20.334], [0.195, 9.972, 24.54], [0.198, 7.164, 24.6], [1.612, 6.453, 18.64], [0.392, 8.828, 20.947], [0.198, 8.601, 23.07], [0.078, 0.851, 20.623], [7.198, 3.358, 23.077], [8.796, 10.413, 20.522], [7.199, 7.166, 24.603], [3.698, 3.353, 23.074], [0.115, 3.484, 20.82], [6.935, 2.529, 19.239], [0.199, 1.913, 24.599], [8.946, 6.018, 24.178], [5.45, 2.24, 22.788], [0.164, 6.126, 20.716], [7.363, 7.653, 19.422], [5.448, 6.017, 24.178], [8.948, 2.241, 22.786], [0.196, 4.722, 24.546], [1.505, 9.223, 18.556], [3.699, 2.446, 19.328], [3.49, 3.59, 21.006], [1.947, 7.487, 22.785], [1.58, 4.063, 16.107], [7.197, 8.606, 23.074], [8.858, 1.524, 18.868], [5.302, 3.707, 19.201], [9.985, 6.143, 15.603], [9.749, 7.923, 13.441], [6.844, 3.576, 14.196], [5.884, 4.138, 15.859], [8.109, 2.434, 13.47], [5.295, 1.122, 18.672], [1.906, 2.187, 16.12], [7.172, 1.556, 12.091], [5.908, 6.41, 18.793], [4.378, 3.855, 14.614], [8.71, 1.328, 16.519], [5.175, 7.558, 16.992], [5.913, 8.14, 15.119], [5.203, 0.702, 16.623], [0.167, 2.326, 19.179], [2.095, 9.075, 16.746], [6.849, 0.024, 16.574], [0.315, 1.756, 17.135], [8.937, 3.323, 15.83], [2.375, 2.183, 14.286], [8.665, 1.004, 14.409], [9.018, 6.492, 18.702], [5.894, 8.934, 18.788], [7.308, 3.575, 20.95]]}, "structure_after_r2SCAN": {"cell_angstrom": [10.5, 10.5, 30.0], "elements": "O Si O O O O O O O O O O O Si Si Si O O Si Si O O O O Si Si O Si Si O Si O Si O O O O Si O Si Si O O O Si O O O O O Si O O O O O O O Si O Si O Si O O Si Si Si Si O O O Hf O O Hf Hf O O O O O O O O O O O O Hf O O O Hf O Hf O O O O O O Hf O Hf O O Hf Hf Hf O O Hf O O O Hf Hf O O O O Hf O Hf Hf O Hf O Hf O Hf O O Hf Hf O O O Hf O O O Hf O O O O O Nb Nb O Nb O O O Y Y O Nb Nb Nb O O O O O O O O", "tags": "01100111000100001100110111110001100100111000001010010110000111100011001111121122222111212221111211212221112211212222112211212122112221122211121211111111111111111111111111", "positions_angstrom": [[9.02, 7.674, 6.278], [8.725, 7.322, 12.256], [3.813, 7.901, 10.344], [6.569, 7.898, 8.888], [5.704, 0.952, 7.93], [4.695, 1.514, 14.599], [9.228, 5.804, 12.129], [2.846, 1.507, 10.098], [7.184, 9.766, 6.341], [5.627, 4.313, 5.712], [6.888, 3.154, 7.597], [1.687, 0.392, 15.631], [9.786, 10.264, 6.238], [10.114, 6.482, 6.616], [3.222, 9.884, 6.559], [6.782, 3.162, 5.969], [3.898, 9.922, 16.642], [3.33, 2.358, 16.827], [4.653, 4.762, 6.978], [9.652, 3.538, 6.253], [5.686, 6.127, 10.628], [1.389, 7.184, 11.093], [3.261, 10.345, 8.111], [5.389, 2.552, 9.983], [10.105, 4.527, 11.739], [2.254, 7.939, 9.928], [1.772, 9.49, 9.954], [0.114, 7.39, 14.478], [9.175, 4.836, 8.875], [6.327, 1.685, 5.478], [5.993, 0.391, 6.406], [7.194, 10.127, 10.305], [6.527, 0.217, 11.652], [0.166, 2.249, 6.112], [3.303, 5.57, 6.554], [1.465, 6.786, 13.758], [5.41, 5.811, 7.944], [2.508, 6.942, 6.971], [6.755, 9.76, 12.92], [4.263, 1.774, 10.88], [7.77, 8.8, 9.598], [2.224, 7.022, 8.563], [3.272, 8.268, 6.478], [9.987, 6.098, 8.208], [8.67, 9.215, 6.769], [1.891, 0.118, 5.937], [8.555, 7.973, 10.775], [4.352, 3.371, 7.815], [4.935, 0.383, 11.349], [10.084, 5.055, 5.806], [0.534, 0.724, 6.641], [1.149, 4.756, 12.1], [1.067, 7.062, 6.259], [6.187, 2.829, 16.671], [9.88, 4.253, 10.183], [8.748, 9.251, 8.39], [8.274, 3.358, 5.397], [9.363, 3.619, 7.836], [5.638, 2.512, 8.403], [4.02, 2.676, 12.176], [6.252, 8.321, 13.492], [4.956, 7.904, 12.625], [1.875, 6.186, 12.291], [4.597, 10.316, 5.838], [0.81, 0.624, 8.27], [6.348, 6.304, 9.144], [3.82, 2.662, 13.762], [4.526, 6.94, 11.424], [2.168, 0.381, 9.16], [7.698, 5.417, 9.139], [7.347, 7.215, 13.056], [3.451, 5.923, 12.09], [-0.018, 7.88, 19.045], [8.828, 9.293, 18.753], [7.239, 6.46, 20.545], [1.767, 1.023, 23.879], [1.834, 10.511, 20.243], [2.846, 7.601, 16.269], [3.516, 7.422, 24.311], [3.516, 10.229, 24.252], [7.015, 10.231, 24.259], [7.018, 2.172, 24.31], [3.517, 4.98, 24.257], [6.862, 1.152, 20.286], [7.026, 9.161, 20.706], [3.597, 6.425, 20.319], [8.756, 5.026, 22.303], [3.443, 9.228, 20.583], [8.765, 7.748, 22.496], [8.766, 1.026, 23.882], [5.265, 10.274, 22.298], [3.578, 1.17, 20.393], [6.987, 5.632, 15.982], [5.174, 10.336, 20.109], [2.391, 4.377, 18.46], [1.767, 6.274, 23.884], [1.703, 1.738, 18.908], [4.346, 5.462, 16.532], [8.755, 10.275, 22.297], [10.159, 4.293, 18.164], [7.014, 4.982, 24.265], [5.265, 5.026, 22.302], [5.268, 1.025, 23.883], [7.787, 4.378, 18.34], [5.359, 5.53, 20.187], [0.493, 8.551, 15.569], [3.516, 2.17, 24.309], [0.017, 3.611, 22.784], [8.878, 5.052, 16.638], [1.943, 5.448, 20.19], [1.764, 5.022, 22.301], [9.578, 3.261, 12.583], [3.518, 8.86, 22.78], [1.767, 2.495, 22.492], [5.267, 7.747, 22.498], [1.764, 10.271, 22.296], [2.374, 5.629, 16.871], [8.811, 5.184, 20.039], [0.014, 10.23, 24.249], [0.017, 7.422, 24.309], [1.471, 6.718, 18.347], [0.186, 9.085, 20.65], [0.017, 8.859, 22.779], [-0.097, 1.106, 20.373], [7.016, 3.616, 22.786], [8.626, 10.65, 20.24], [7.018, 7.424, 24.312], [3.517, 3.611, 22.783], [-0.073, 3.735, 20.55], [6.76, 2.778, 18.976], [0.018, 2.171, 24.308], [8.765, 6.276, 23.887], [5.269, 2.498, 22.497], [0.0, 6.384, 20.416], [7.215, 7.908, 19.123], [5.268, 6.275, 23.887], [8.767, 2.499, 22.495], [0.015, 4.98, 24.254], [1.364, 9.494, 18.319], [3.523, 2.709, 19.055], [3.274, 3.839, 20.72], [1.766, 7.745, 22.494], [1.392, 4.261, 15.849], [7.016, 8.864, 22.783], [8.682, 1.761, 18.626], [5.131, 3.954, 18.956], [9.892, 6.28, 15.403], [9.762, 8.065, 13.266], [6.635, 3.716, 13.98], [5.719, 4.341, 15.62], [8.039, 2.604, 13.42], [5.112, 1.362, 18.428], [1.738, 2.403, 15.867], [7.167, 1.674, 12.007], [5.768, 6.641, 18.526], [4.162, 4.083, 14.434], [8.613, 1.403, 16.334], [4.985, 7.776, 16.786], [5.965, 8.322, 15.038], [5.064, 0.935, 16.419], [-0.013, 2.556, 18.944], [1.959, 9.326, 16.519], [6.702, 0.253, 16.366], [0.157, 1.985, 16.923], [8.729, 3.423, 15.536], [2.236, 2.358, 14.044], [8.538, 1.089, 14.256], [8.861, 6.733, 18.393], [5.717, 9.179, 18.52], [7.124, 3.855, 20.663]]}, "run_times": ["melt and quench of 2 cells with the learned potential PET-MAD, 64 runs (170 atoms): 3,307 to 7,091 s each on 4 vCPUs (AMD EPYC, Intel Xeon).", "r²SCAN relaxation, 127 runs (170 atoms): 112 to 1,051 s each on 16 vCPUs (AMD EPYC, Intel Xeon).", "HSE06 single point, 4 runs (170 atoms): 429 to 949 s each on 16 vCPUs (AMD EPYC, Intel Xeon)."]}